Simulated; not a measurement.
{"formula": "BaMgO2", "space_group": "P4/nmm", "property": "point defect", "of": {"defect": "O vacancy", "site": ["O", "2a", 0.75, 0.25, 0]}, "method": {"name": "r²SCAN supercell at one k-point, searched from several starting structures in PBEsol, corrected for its size, and set against HSE06's band edges", "program": "VASP 6.6.1, with our DFT code for the band edges and the permittivity, and pydefect 0.10.1 for the correction", "known_error": "Seven anion vacancies' levels were 0.6 eV from measured ones on average; formation energies were 0.5 eV off for Schottky and Frenkel pairs, nearly all in halides, and a like calculation of neutral oxygen vacancies was 0.8 eV off."}, "notes": ["The remaining notes are on the crystal's structure and ground state.", "The gap in r²SCAN is typically 20 to 30% too narrow, by our tests."], "caution": "Some of these results are doubtful; see the notes after them.", "values": {"host_band_gap_eV": 4.19, "stable_charges": [2, 1, 0], "further_charges_may_be_stable": true, "transition_levels": [{"charges": "+2/+1", "above_valence_band_eV": 2.92, "below_conduction_band_eV": 1.27}, {"charges": "+1/0", "above_valence_band_eV": 3.6, "below_conduction_band_eV": 0.59}], "formation_energy_with_fermi_level_at_valence_band_top_eV": {"+2": -5.36, "+1": -2.44, "0": 1.16}, "formation_energy_with_fermi_level_in_mid_gap_eV": -1.17, "growth_for_these_energies": {"favours_the_defect": "most", "chemical_potentials_from_elements_at_0_K_eV": {"O": -5.46}, "in_equilibrium_with": ["the phases into which the crystal would decompose, in its place", "solid BaO from the Materials Project", "solid Ba₂O from our own calculations"]}, "opposite_growth": {"chemical_potentials_from_elements_at_0_K_eV": {"O": -1.1}, "in_equilibrium_with": ["the phases into which the crystal would decompose, in its place", "O₂ gas at 1000 K and 1 bar"], "adds_to_formation_energy_eV": 4.36}, "unpaired_electrons": {"+2": 0, "+1": 1, "0": 0}, "capture_of_a_carrier": {"charge_before": 1, "captures": "hole", "zero_phonon_line_eV": 2.92, "relaxation_energy_eV": 1.11, "mean_phonon_energy_meV": 55, "huang_rhys_factor": 20.3, "classical_barrier_to_nonradiative_capture_eV": 0.73, "emission_peak_if_radiative_eV": 1.8, "emission_width_at_300_K_eV": 0.65}}, "structure": {"origin_choice": 2, "cell": {"a": 3.935, "c": 7.799}, "sites": [["Ba", "2c", 0.25, 0.25, 0.3227], ["Mg", "2c", 0.25, 0.25, 0.921], ["O", "2a", 0.75, 0.25, 0], ["O", "2c", 0.25, 0.25, 0.6609]], "relaxed_in": "r²SCAN", "starting_structure": "a calculated one from the Alexandria database"}, "ground_state": {"method": "r²SCAN", "program": "our DFT code", "energy_above_hull_meV_per_atom": 35, "magnetic_order": "none"}, "notes_on_the_results": {"notes": ["Charges from +2 to 0 were calculated, in a supercell of 64 atoms whose images lie 11.1 Å apart. There, at one mean-value k-point, away from Γ, VASP relaxed seven defect structures with PBEsol, and then, with r²SCAN, the best at each charge that the defect held. A relaxation stops, often at its first step in the second functional, once it is predicted to gain under 4 meV more in the first or 8 meV in the second, and that gain is counted. One that runs out of steps may have up to 50 meV left. The size correction (after Kumagai and Oba) uses a static permittivity of 19.3 to 19.4 by axis. Of two sites it is on the one that is lowest at a charge of +2, by 0.59 eV in PBEsol. Its other charges were started only there, and on another site its levels may differ.", "Aligned by the mean electrostatic potential, HSE06's valence-band top lies 0.80 eV below r²SCAN's, and its conduction-band bottom 0.25 eV above r²SCAN's, whose gap is 3.14 eV with the supercell's settings. Unless it is said below, a deep level stays put while those edges move, so its depth changes by that edge's shift.", "At a charge of +2, its 4 nearest Mg (at first 2.06 Å away) move about 0.25 Å outwards. At a charge of +1, with one unpaired electron and 46% of the atoms' spin on four O, its 4 nearest Mg (at first 2.06 Å away) move about 0.15 Å outwards. At a charge of 0, its 4 nearest Mg (at first 2.06 Å away) move about 0.05 Å outwards.", "These energies put the crystal 35 meV per atom above its competing phases of other formulas, so it is taken as level with them, which narrows the chemical potentials' range or fixes them.", "At a charge of +1 the defect can capture a hole from the valence-band top, which frees 2.92 eV. The atoms then move, by 2.0 amu^½ Å in mass-weighted distance, and give 1.11 eV to phonons, so the emission peaks at 1.80 eV. Of that relaxation, 0.40 eV is the correction for the cell's size, mostly for the ions' polarisation beyond it. The motion and its forces are only those within the cell. By the forces that set off that motion, the phonons' mean energy is 55 meV, and so the Huang–Rhys factor is 20. That makes the band 0.58 eV wide at half its height in the cold, and 0.65 eV at 300 K. The two states' parabolas cross 0.73 eV up, which is the classical barrier to capture without light. Any error in HSE06's gap passes into these energies. Stiff modes rule the phonons' mean energy, so the Huang–Rhys factor is a lower bound. The hole is taken from its band's edge, though by this method it first traps itself in this crystal, by 0.67 eV, which would lower the zero-phonon line by as much. In our tests in GaN, this method's emission peaks were 0.15 to 0.9 eV too low.", "No run was made at a negative charge, since the search stops where PBEsol shows no level of the defect's own for more electrons, so such a state isn't ruled out.", "O₂ is taken as no richer than at 1000 K and 1 bar, and all else is at 0 K. With the Fermi level less than 2.68 eV above the valence-band top its energy is below zero, so it would form until it had pushed the Fermi level back.", "HSE06 often makes so wide a gap too narrow, by a few tenths of an eV or, in the widest, by over 2 eV, so levels may lie further from one edge or both than is given, and one just inside the true gap may be missed. The edges' error also passes into the formation energies of charged states, and of those with a shallow or localised carrier."]}, "run_times": {"this_property": ["Our DFT code, r²SCAN single point (8 atoms, 64 k-points): 3 s on 4 vCPUs (AMD EPYC).", "Our DFT code, HSE06 single point with band energies (8 atoms, 75 k-points, bands at 3 k-points): 34 s on 16 vCPUs (Intel Xeon).", "Our DFT code, r²SCAN single point with band energies (8 atoms, 144 k-points, bands at 4 k-points): 4 s on 4 vCPUs (AMD EPYC).", "Our DFT code, r²SCAN DFPT Γ-point phonons, permittivity and Born charges with their ground state (8 atoms, 64 k-points, further k-points of its own for the field's response): 36 s on 4 vCPUs (AMD EPYC).", "pydefect, finite-size charge corrections, 9 runs: 2 to 3 s each on 4 vCPUs (AMD EPYC), summing to 22 s.", "Its runs, timed or not, include those on the perfect crystal, and any on an element, but not those behind its hull of competing phases."]}}